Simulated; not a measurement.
{"formula": "CaY2Se4", "space_group": "Imma", "property": "dielectric response", "method": {"name": "r²SCAN perturbation theory for the field, and r²SCAN+rVV10 finite displacements for the vibrations, at 0 K", "program": "dft", "known_error": "In our tests against measurements, in r²SCAN, electronic permittivities of main-group and closed-shell compounds were typically 4% too high (65 crystals), and static ones under 20 were 4% off (85, mostly measured at room temperature)."}, "notes": ["In our tests on crystals that have gaps under 1.5 eV and no Pb or Bi, the electronic permittivity was up to 40% off.", "The indices and the reflectance, at normal incidence, hold well below the gap and above the vibrations, and the polarisability is by Clausius and Mossotti's relation. A single permittivity is a mean over directions, and the single index and the reflectance follow from the mean electronic permittivity. The principal indices are listed lowest first, and the birefringence is their spread.", "Tensors have x along a and y in the plane of a and b, and a Born tensor is that of the atom at its site's listed position, with a row for each direction of the field. An element's sites are numbered in the structure's order.", "The listed frequencies are harmonic, at Γ and transverse, with each degenerate set given once. Stability away from Γ wasn't calculated.", "The remaining notes are on the crystal's structure and ground state.", "The gap in r²SCAN+rVV10 is typically 20 to 30% too narrow, by our tests."], "caution": "Some of these results are doubtful; see the notes after them.", "structure": {"cell": {"a": 8.254, "b": 8.269, "c": 11.444}, "sites": [["Ca", "4a", 0, 0, 0], ["Y", "4b", 0, 0, 0.5], ["Y", "4c", 0.25, 0.25, 0.25], ["Se", "8h", 0, 0.0113, 0.2534], ["Se", "8i", 0.2434, 0.25, 0.5011]], "relaxed_in": "r²SCAN+rVV10", "starting_structure": "a calculated one from the Alexandria database"}, "values": {"static_permittivity": 13.5, "electronic_permittivity": 5.89, "ionic_permittivity": 7.63, "refractive_index": 2.43, "principal_refractive_indices": [2.373, 2.453, 2.454], "birefringence": 0.081, "reflectance_below_the_gap": 0.173, "electronic_polarisability_Å3_per_formula_unit": 28.9, "static_permittivity_tensor": [[14.3, 0, 0], [0, 12.7, 0], [0, 0, 13.6]], "electronic_permittivity_tensor": [[6.02, 0, 0], [0, 5.63, 0], [0, 0, 6.02]], "born_charges_e": [{"site": "Ca", "mean": 2.64, "tensor": [[2.77, 0, 0], [0, 2.34, 0.65], [0, 0.63, 2.82]]}, {"site": "Y1", "mean": 3.83, "tensor": [[3.18, 0, 0], [0, 4.17, -1.33], [0, -1.2, 4.13]]}, {"site": "Y2", "mean": 3.21, "tensor": [[4.23, 0, -0.65], [0, 2.42, 0], [-0.81, 0, 2.97]]}, {"site": "Se1", "mean": -2.42, "tensor": [[-2.41, 0, 0], [0, -1.66, 0.31], [0, 0.28, -3.18]]}, {"site": "Se2", "mean": -2.42, "tensor": [[-2.68, 0, 0.22], [0, -2.81, 0], [0.23, 0, -1.78]]}], "infrared_active_frequencies_cm-1": [62, 76, 79, 89, 94, 107, 118, 129, 145, 147, 153, 157, 161, 175, 180, 185, 190, 195, 231, 232, 237, 239], "permittivity_that_each_adds": [0.03, 0.03, 0.07, 0.07, 0.02, 0.12, 0.03, 0.73, 0.29, 0.92, 1.73, 0.01, 0.38, 1.13, 0.86, 0.02, 0.13, 1.02, 0.02, 0.02, 0.02, 0.0], "other_optical_frequencies_cm-1": [65, 111, 124, 124, 128, 128, 138, 140, 141, 142, 145, 158, 159, 160, 186, 187, 189], "highest_polar_longitudinal_frequency_cm-1": 264}, "ground_state": {"method": "r²SCAN+rVV10", "program": "dft", "energy_above_hull_meV_per_atom": 18, "magnetic_order": "none"}, "notes_on_the_results": {"notes": ["The least direct gap is only 1.41 eV in r²SCAN+rVV10, whose gaps are usually too narrow, so the electronic permittivity and the figures that grow with it may be too large. In our tests r²SCAN's ε∞ was 7% above measurement in GaAs, but 29% in Cu₂O, whose band edge has d states.", "Of the 7.63 that the ions add to the mean permittivity, 1.73 comes from the vibration at 153 cm⁻¹ (kinetic energy 67% Y and 33% Se), 1.13 from that at 175 cm⁻¹ (50% Ca and 43% Se) and 1.02 from that at 195 cm⁻¹ (48% Se, 35% Ca and 17% Y). The lowest vibration that adds 0.1 or more is at 107 cm⁻¹ (61% Y and 38% Se), and adds 0.12. The polar vibrations' mean frequency, weighted by what each adds and taken over inverse squares, is 154 cm⁻¹.", "The lowest optical vibration's kinetic energy is 51% Y and 44% Se, and the highest one's 47% Y and 47% Ca.", "The structure's symmetry forbids piezoelectricity.", "The remaining notes are on the crystal's structure and ground state.", "The crystal lies 18 meV per atom above another structure of this formula, one built by analogy with a form of CaY₂S₄, in space group Pnma."]}, "run_times": {"this_property": ["r²SCAN+rVV10 finite-difference Γ-point phonons with their ground state (14 atoms, 4×4×4 k-mesh): 3.0 min on 16 vCPUs (Intel Xeon).", "r²SCAN DFPT permittivity and Born charges with their ground state (14 atoms, 4×4×4 k-mesh, further k-points of its own for the field's response): 53 s on 16 vCPUs (AMD EPYC).", "Together these used 62 vCPU-minutes."]}}